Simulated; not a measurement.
{"formula": "MgIn2S4", "space_group": "Imma", "property": "relaxed structure and ground state", "method": {"name": "vdW-DF-cx", "program": "VASP 6.6.1", "in_general": "The crystal is relaxed with density functional theory in VASP, a plane-wave PAW code, using vdW-DF-cx, a nonlocal van der Waals functional, with spin. DFT starts from a learned potential's guess (PET-MAD or PET-OMat) where that lies near the starting structure, and from the starting structure too where the guess goes far. A few collinear magnetic orders are tried wherever a moment survives, and the relaxation keeps the starting symmetry unless such an order lowers it. All this is at 0 K, for perfectly ordered crystals, without zero-point energy, spin–orbit coupling or a Hubbard U. VASP gives the energies, forces and stresses, and our own optimiser moves the atoms and the cell, with the stress corrected for the finite cutoff.", "caveats": ["The real crystal is a cubic spinel that is mostly inverse, with Mg and In mixed on the octahedral sites. This is an ordered model of the wholly inverse one, in Imma, whose a and b axes lie at 45° to the cube's."]}, "values": {"volume_Å3_per_atom": 22.14, "density_g_per_cm3": 4.09, "formation_energy_eV_per_atom": -0.88, "band_gap_eV": 1.0, "least_direct_gap_eV": 1.0, "magnetic_order": "none"}, "structure": {"cell": {"a": 7.651, "b": 7.567, "c": 10.709}, "sites": [["Mg", "4a", 0, 0, 0], ["In", "4c", 0.25, 0.25, 0.25], ["In", "4e", 0, 0.25, 0.6146], ["S", "8h", 0, 0.0119, 0.2414], ["S", "8i", 0.2272, 0.25, 0.0081]], "relaxed_in": "vdW-DF-cx", "starting_structure": "a guess, made by putting its elements into the structure of NiFe2O4 from the Materials Project", "before_relaxation": {"space_group": "Imma", "cell": {"a": 7.584, "b": 7.587, "c": 10.657}, "sites": [["Mg", "4a", 0, 0, 0], ["In", "4c", 0.25, 0.25, 0.25], ["In", "4e", 0, 0.25, 0.6225], ["S", "8h", 0, 0.0135, 0.2477], ["S", "8i", 0.2404, 0.25, 0.0084]]}}, "notes_on_the_results": {"notes": ["Relaxed MgIn₂S₄: space group Imma, 14 atoms in the primitive cell, 22.14 Å³ per atom, 4.09 g/cm³", "Neighbours: Mg has 6 S (4 at 2.57 and 2 at 2.59 Å) [MgS₆ octahedron, angles 85 to 95°]. In1 has 6 S (2 at 2.60 and 4 at 2.63 Å) [InS₆ octahedron, angles 85 to 95°]. In2 has 4 S (2 at 2.47 and 2 at 2.51 Å) [InS₄ tetrahedron, angles 104 to 116°]. S1 has 3 In (1 at 2.51 and 2 at 2.63 Å) and 1 Mg at 2.59 Å. S2 has 2 In at 2.47 and 2.60 Å and 2 Mg at 2.57 Å. The shortest Mg–Mg distance is 3.78 Å, Mg–In 3.80 Å and In–In 3.83 Å.", "Formation energy: −0.880 eV per atom, from hcp Mg (space group P6_3/mmc), tetragonal In (space group I4/mmm) and orthorhombic S₈ (space group Fddd).", "Magnetism: no moments survive from a start with parallel spins.", "Band gap (vdW-DF-cx): 1.00 eV, direct, at Γ."]}, "run_times": {"this_calculation": ["The learned potential PET-MAD, first guess at the structure, which DFT may not use (14 atoms): 12 s on 4 vCPUs (Intel Xeon).", "VASP, vdW-DF-cx single point, 2 runs (14 atoms): 95 s (16 k-points, spin-polarised, light settings) and 6.7 min (72 k-points) on 16 vCPUs (Intel Xeon).", "The learned potential PET-OMat, finite-difference Hessian to precondition DFT's relaxation (14 atoms): 12 s on 4 vCPUs (AMD EPYC).", "VASP, vdW-DF-cx relaxation (14 atoms, 3×3×3 k-mesh, 3 steps): 5.8 min on 16 vCPUs (Intel Xeon).", "VASP, vdW-DF-cx single point with band energies (14 atoms, 3×3×3 k-mesh, bands at 102 k-points): 6.1 min on 16 vCPUs (AMD EPYC).", "Together these used 5.4 vCPU-hours."]}}